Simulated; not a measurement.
{"formula": "CdZnO2", "space_group": "I-42d", "property": "band gap", "method": {"name": "HSE06, without phonons or spin–orbit coupling, but for the values that name the coupling", "program": "dft", "known_error": "In our tests on 31 oxides and halides of Zn, Cd, Ga, In, Ge, Sn or Sb, HSE06's gap was nearly always narrower than the measured one, by 0.55 eV on average."}, "caution": "The crystal's structure or ground state is in some doubt; see the notes after the results.", "values": {"band_gap_eV": 1.45, "gap_type": "direct", "valence_top_at": "Γ", "conduction_bottom_at": "Γ", "least_direct_gap_eV": 1.45, "band_gap_with_spin_orbit_eV": 1.44}, "structure": {"cell": {"a": 4.87, "c": 9.325}, "sites": [["Cd", "4a", 0, 0, 0], ["Zn", "4b", 0, 0, 0.5], ["O", "8d", 0.2898, 0.25, 0.125]], "relaxed_in": "r²SCAN", "starting_structure": "a calculated one from the Alexandria database"}, "ground_state": {"method": "r²SCAN", "program": "dft", "energy_above_hull_meV_per_atom": 56, "band_gap_eV": 0.35, "magnetic_order": "none"}, "notes_on_the_results": {"notes": ["The gap with spin–orbit coupling is HSE06's, less the 0.01 eV that the coupling takes from the gap in r²SCAN on this structure.", "The remaining notes are on the crystal's structure and ground state.", "Another structure of this formula, one from Alexandria in space group Pna2_1, lies 15 meV per atom below the crystal."]}, "run_times": {"this_property": ["HSE06 single point (8 atoms, 147 k-points): 12 s on 16 vCPUs (AMD EPYC).", "r²SCAN+SOC single point with band energies (8 atoms, 128 k-points, with a search for the band edges over many further k-points): 12 s on 16 vCPUs (AMD EPYC).", "Together these used 6.4 vCPU-minutes.", "Of these, the runs added for a study of the band edges with spin–orbit coupling (methods run: r²SCAN+SOC) used 3.2 vCPU-minutes.", "A calculation may also rest on runs that weren't added for it."]}}